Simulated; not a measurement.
{"formula": "Ca3SiO5", "space_group": "R3m", "property": "point defect", "of": {"defect": "C on O's site", "site": ["O", "9b", 0.125, 0.875, 0.4599]}, "method": {"name": "r²SCAN supercell at one k-point, searched from several starting structures in PBEsol, relaxed in VASP, given its energies by single points in our DFT code, corrected for its size, and set against HSE06's band edges", "program": "VASP 6.6.1 for the supercells' structures, with our DFT code for their energies, our DFT code for the band edges and the permittivity, and pydefect 0.10.1 for the correction", "known_error": "Twenty-four acceptors' levels were 0.26 eV from measured ones on average, and mostly too deep; formation energies were 0.5 eV off for Schottky and Frenkel pairs, nearly all in halides, and a like calculation of neutral oxygen vacancies was 0.8 eV off. All those tests but the oxygen vacancies' had VASP's energies for the supercells, and not our DFT code's. The cells weren't relaxed again in our DFT code, which would usually change the energies only slightly."}, "notes": ["The remaining notes are on the crystal's structure and ground state.", "The gap in r²SCAN is typically 20 to 30% too narrow, by our tests."], "caution": "Some of these results are doubtful; see the notes after them.", "values": {"host_band_gap_eV": 4.82, "stable_charges": null, "transition_levels": [{"charges": "+4/+3", "above_valence_band_eV": null, "below_conduction_band_eV": null}, {"charges": "+3/+2", "above_valence_band_eV": 1.03, "below_conduction_band_eV": 3.79}, {"charges": "+2/+1", "above_valence_band_eV": 1.67, "below_conduction_band_eV": 3.15}, {"charges": "+1/0", "above_valence_band_eV": null, "below_conduction_band_eV": null}, {"charges": "0/-1", "above_valence_band_eV": null, "below_conduction_band_eV": null}, {"charges": "-1/-2", "above_valence_band_eV": 3.75, "below_conduction_band_eV": 1.07}], "formation_energy_with_fermi_level_at_valence_band_top_eV": {"+4": null, "+3": -1.28, "+2": -0.25, "+1": 1.42, "0": null, "-1": 6.64, "-2": 10.39}, "formation_energy_with_fermi_level_in_mid_gap_eV": null, "growth_for_these_energies": {"favours_the_defect": "most", "chemical_potentials_from_elements_at_0_K_eV": {"C": 0.0, "O": -4.91}, "in_equilibrium_with": ["the phases into which the crystal would decompose, in its place", "elemental C", "solid CaO from the Materials Project", "solid SiC from the Materials Project"]}, "unpaired_electrons": {"+4": null, "+3": 1, "+2": 0, "+1": 1, "0": 0, "-1": 1, "-2": 0}}, "structure": {"cell": {"a": 7.118, "c": 25.142}, "sites": [["Ca", "9b", 0.1505, 0.8495, 0], ["Ca", "9b", 0.1663, 0.8337, 0.7769], ["Ca", "9b", 0.1828, 0.8172, 0.5547], ["Si", "3a", 0, 0, 0.2239], ["Si", "3a", 0, 0, 0.4379], ["Si", "3a", 0, 0, 0.6587], ["O", "3a", 0, 0, 0.059], ["O", "3a", 0, 0, 0.1595], ["O", "3a", 0, 0, 0.3721], ["O", "3a", 0, 0, 0.5928], ["O", "3a", 0, 0, 0.8294], ["O", "3a", 0, 0, 0.945], ["O", "9b", 0.1239, 0.8761, 0.6815], ["O", "9b", 0.125, 0.875, 0.4599], ["O", "9b", 0.208, 0.792, 0.9109]], "relaxed_in": "r²SCAN", "starting_structure": "a calculated one from the Materials Project"}, "ground_state": {"method": "r²SCAN", "program": "our DFT code", "energy_above_hull_meV_per_atom": 52, "magnetic_order": "none"}, "notes_on_the_results": {"notes": ["The perfect crystal gains by a distortion that a defect or a carrier set off in another calculation, so it is probably unstable at 0 K, and these numbers are for the undistorted form.", "Charges from +4 to −2 were calculated, in a supercell of 108 atoms whose images lie 11.7 Å apart. There, at one mean-value k-point, away from Γ, VASP relaxed 23 defect structures with PBEsol, and then, with r²SCAN, the best at each charge that the defect held. A relaxation stops, often at its first step in the second functional, once it is predicted to gain under 4 meV more in the first or 8 meV in the second, and that gain is counted. One that runs out of steps may have up to 50 meV left. The size correction (after Kumagai and Oba) uses a static permittivity of 8.9 to 10.8 by axis. Of three sites it is on the one that is lowest at a charge of −2, by 1.82 and 2.71 eV in PBEsol. Its other charges were started only there, and on another site its levels may differ. Of the nine sites that O has, only three were calculated.", "Aligned by the mean electrostatic potential, HSE06's valence-band top lies 0.74 eV below r²SCAN's, and its conduction-band bottom 0.28 eV above r²SCAN's, whose gap is 3.80 eV with the supercell's settings. Unless it is said below, a deep level stays put while those edges move, so its depth changes by that edge's shift.", "The formation energies and levels are from single points in our DFT code with r²SCAN, at the same k-point, on the structures that VASP relaxed: the perfect cell's and the defect's at charges of +4, +3, +2, +1, 0, −1 and −2. The elements' energies are our DFT code's too, as the chemical potentials are. The structures, the spins, the orbitals that decide which states count and the relaxation that follows a capture are VASP's. So are r²SCAN's own gap and band edges above, and the energy by which the perfect crystal traps a carrier, which therefore compares only roughly with the energies here.", "At a charge of −2, it has 1 Si at 1.74 Å and 3 Ca at 2.37 to 2.43 Å, where O had 1 Si at 1.64 Å and 3 Ca at 2.39 to 2.49 Å. At a charge of −1, with one unpaired electron and 72% of the atoms' spin on one C, it has 1 Si at 1.77 Å and 3 Ca at 2.45 Å, where O had 1 Si at 1.64 Å and 3 Ca at 2.39 to 2.49 Å. At a charge of +1, with one unpaired electron and 57% of the atoms' spin on one C, it has 1 O at 1.41 Å and 1 Ca at 2.38 Å, where O had 1 Si at 1.64 Å and 3 Ca at 2.39 to 2.49 Å (of which 2 Ca are now 2.62 to 2.81 Å away and 1 Si is now 1.85 Å away), and lies 0.5 Å off the site, and one O atom has moved 1.2 Å towards the defect's site. At a charge of +2, it has 1 O at 1.31 Å and 1 Ca at 2.42 Å, where O had 1 Si at 1.64 Å and 3 Ca at 2.39 to 2.49 Å (of which 2 Ca are now 2.92 to 3.00 Å away and 1 Si is now 1.89 Å away), and lies 0.6 Å off the site, and one O atom has moved 1.5 Å towards the defect's site. At a charge of +3, with one unpaired electron and 78% of the atoms' spin on one C and one O, it has 1 O at 1.29 Å and 1 Ca at 2.62 Å, where O had 1 Si at 1.64 Å and 3 Ca at 2.39 to 2.49 Å (of which 2 Ca are now 2.90 to 2.94 Å away and 1 Si is now 1.85 Å away), and lies 0.4 Å off the site, and 3 O atoms have moved 1.5 to 1.6 Å off their sites.", "These energies put the crystal 52 meV per atom above its competing phases of other formulas, so it is taken as level with them, which narrows the chemical potentials' range or fixes them.", "The following capture's numbers are only for information, and aren't settled, since the energy of one of its two charges isn't. At a charge of 0 the defect can capture an electron from the conduction-band bottom, which frees 2.54 eV. Its luminescence isn't settled, since with the atoms held the charge of −1 didn't stay on the defect, so these numbers are only for information. The atoms then move, by 7.0 amu^½ Å in mass-weighted distance, and give 3.15 eV to phonons, which is more than that, so it gives off no light. Of that relaxation, 0.24 eV is the correction for the cell's size, mostly for the ions' polarisation beyond it. The motion and its forces are only those within the cell. By the forces that set off that motion, the phonons' mean energy is 5 meV, and so the Huang–Rhys factor is 619. The two states' parabolas cross 0.03 eV up, which is the classical barrier to capture without light. Any error in HSE06's gap passes into these energies. This capture is at the level (0/−1), 2.28 eV above the valence-band top and 2.54 eV below the conduction-band bottom. That isn't among the levels above, since the state at a charge of 0 misses being stable by 0.33 eV where it comes nearest. In that state, it has 1 O at 1.50 Å, 1 Si at 1.77 Å and 2 Ca at 2.37 to 2.42 Å, where O had 1 Si at 1.64 Å and 3 Ca at 2.39 to 2.49 Å (of which 1 Ca is now 2.60 Å away), and lies 0.4 Å off the site, and one O atom has moved 1.0 Å towards the defect's site.", "The closed shell at a charge of 0 came out unstable beside a stable open one, from whose structure it wasn't started. So a lower form or spin of it may have been missed, and its energy and levels aren't settled. That charge may be the lowest in mid-gap, so the energy there isn't settled.", "These numbers aren't settled, and are only for information. With the Fermi level at the valence-band top, the formation energy came out at 4.36 eV at a charge of 0. Counted from the valence-band top, the runs put the level (+1/−1) at 2.61 eV.", "O₂ is taken as no richer than at 1000 K and 1 bar, and all else is at 0 K. With the Fermi level near enough to the valence-band top its energy is below zero, so it would form until it had pushed the Fermi level back. No growth is in equilibrium with so unstable a crystal. Its own atoms' chemical potentials are on average 0.05 eV higher than those that are used, and one element's may be several times that, which would shift the formation energies, but not the levels.", "The size correction reaches 2.8 eV, so the energy at a charge of +4 and +3 is less sure. By this method, the last hole at a charge of +4 and +3 is bound hardly more deeply, if at all, than one that traps itself in the perfect crystal, which gains 1.07 eV with its self-interaction avoided. So it may belong or pass to the host, and those charges may not be stable. Its structure at a charge of +4 isn't described here, and may differ by bonds that are broken or made. No charge more positive than +4 was calculated, though it may reach one, so a level may be missing, and the formation energy too high. Only the nearest neighbours are listed, so longer bonds may be left out. HSE06 often makes so wide a gap too narrow, by a few tenths of an eV or, in the widest, by over 2 eV, so levels may lie further from one edge or both than is given, and one just inside the true gap may be missed. The edges' error also passes into the formation energies of charged states, and of those with a shallow or localised carrier.", "With two or more holes, this defect may have a lower structure than the search found, since the atoms around it can then bond or move in more ways than were tried. So the values that this is likeliest to change aren't given, and the others are for the structures that were found.", "The remaining notes are on the crystal's structure and ground state.", "Another structure of this formula, one from the Materials Project in space group P-1, lies 36 meV per atom below the crystal."]}, "run_times": {"this_property": ["Our DFT code, r²SCAN single point, 9 runs: from 12 s (27 atoms, 25 k-points) to 1.9 min (108 atoms, 1 k-point, spin-polarised, charged cell) on 4 vCPUs, summing to 9.2 min.", "Our DFT code, HSE06 single point (27 atoms, 16 k-points): 40 s on 16 vCPUs (AMD EPYC).", "Our DFT code, r²SCAN single point with band energies (27 atoms, 4×4×4 k-mesh, bands at 4 k-points): 22 s on 4 vCPUs (AMD EPYC).", "Our DFT code, r²SCAN DFPT Γ-point phonons, permittivity and Born charges with their ground state (27 atoms, 25 k-points, further k-points of its own for the field's response): 68 s on 16 vCPUs (AMD EPYC).", "pydefect, finite-size charge corrections, 27 runs: 2 to 3 s each on 4 vCPUs, summing to 66 s.", "Its runs, timed or not, include those on the perfect crystal, and any on an element, but not those behind its hull of competing phases."]}}